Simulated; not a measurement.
{"formula": "C6H9NO7S", "space_group": "P-1", "property": "relaxed structure and formation energy", "method": {"name": "r²SCAN+rVV10", "program": "dft", "known_error": "On molecular and organic crystals with hydrogen in our tests, none with a Hubbard U, it put 14 formation energies 0.1 eV per atom below their measured enthalpies, and made volumes 5% too small, on average. Its competing phases and elements may have used any of our builds. Put on one zero, their energies agreed within 0.13 meV per atom in nine of ten, but about one magnetic run in fifty ended in another state."}, "notes": ["The hull is built from a list of measured and predicted phases of these elements, in the same method. Most of those were relaxed by a learned potential and then loosely by DFT, which in a few left the potential's cell as it was.", "The formation energy leaves out zero-point energy, which matters with so much hydrogen.", "The cohesive energy is relative to free atoms, and not to free molecules.", "An organic compound can lie far above the hull and still keep, since its bonds change only over high barriers.", "The groups are judged by their atoms' distances, and leave out bonds to metals.", "A label such as C1 counts that element's sites, in the structure's order.", "The formation energy is relative to graphite, H₂ molecules, O₂ molecules, N₂ molecules and orthorhombic S₈.", "Our list of phases has no other structure of this formula, so none was compared.", "In a crystal of molecules, the gap in r²SCAN+rVV10 was typically 35 to 45% narrower than by G₀W₀ in our tests."], "caution": "Some of these results are doubtful; see the notes after them.", "structure": {"cell": {"a": 7.646, "b": 7.763, "c": 9.204, "alpha": 89.65, "beta": 92.64, "gamma": 117.61}, "sites": [["C", "2i", 0.0353, 0.2738, 0.2093], ["C", "2i", 0.0213, 0.2585, 0.9073], ["C", "2i", 0.1502, 0.7836, 0.0228], ["C", "2i", 0.1392, 0.7768, 0.872], ["C", "2i", 0.2063, 0.32, 0.1366], ["C", "2i", 0.1998, 0.3106, 0.9856], ["H", "2i", 0.0366, 0.2772, 0.3265], ["H", "2i", 0.2889, 0.8258, 0.083], ["H", "2i", 0.2329, 0.1559, 0.5384], ["H", "2i", 0.2611, 0.5458, 0.5222], ["H", "2i", 0.2911, 0.698, 0.4004], ["H", "2i", 0.2952, 0.0639, 0.4066], ["H", "2i", 0.3433, 0.3593, 0.1987], ["H", "2i", 0.332, 0.3415, 0.9287], ["H", "2i", 0.4804, 0.2736, 0.5008], ["O", "2i", 0.1033, 0.1244, 0.6774], ["O", "2i", 0.1226, 0.4471, 0.6666], ["O", "2i", 0.1976, 0.8409, 0.3309], ["O", "2i", 0.3473, 0.6163, 0.4429], ["O", "2i", 0.3224, 0.1877, 0.4557], ["O", "2i", 0.3272, 0.8765, 0.6698], ["O", "2i", 0.4579, 0.8198, 0.8662], ["N", "2i", 0.3206, 0.8278, 0.7971], ["S", "2i", 0.0136, 0.2474, 0.7153]], "relaxed_in": "r²SCAN+rVV10", "before_relaxation": {"source": "a measured one from the Crystallography Open Database", "space_group": "P-1", "cell": {"a": 7.872, "b": 7.986, "c": 9.414, "alpha": 90.46, "beta": 95.28, "gamma": 118.7}, "sites": [["C", "2i", 0.0147, 0.2515, 0.1977], ["C", "2i", 0.0228, 0.2588, 0.903], ["C", "2i", 0.148, 0.7784, 0.0414], ["C", "2i", 0.1484, 0.7832, 0.8938], ["C", "2i", 0.1848, 0.2924, 0.1393], ["C", "2i", 0.19, 0.295, 0.9923], ["H", "2i", 0.0101, 0.2474, 0.2961], ["H", "2i", 0.2585, 0.7994, 0.1006], ["H", "2i", 0.262, 0.171, 0.535], ["H", "2i", 0.266, 0.571, 0.526], ["H", "2i", 0.279, 0.682, 0.426], ["H", "2i", 0.29, 0.078, 0.43], ["H", "2i", 0.2965, 0.3183, 0.1991], ["H", "2i", 0.304, 0.3207, 0.9536], ["H", "2i", 0.493, 0.275, 0.501], ["O", "2i", 0.1244, 0.1499, 0.6816], ["O", "2i", 0.1376, 0.4611, 0.6826], ["O", "2i", 0.1743, 0.8282, 0.347], ["O", "2i", 0.3274, 0.6188, 0.4593], ["O", "2i", 0.3294, 0.1865, 0.4657], ["O", "2i", 0.3509, 0.8875, 0.7124], ["O", "2i", 0.4558, 0.8092, 0.9089], ["N", "2i", 0.3314, 0.8299, 0.834], ["S", "2i", 0.0303, 0.2612, 0.716]]}}, "values": {"formation_energy_eV_per_atom": -0.548, "energy_above_hull_meV_per_atom": 294, "cohesive_energy_eV_per_atom": 4.51, "band_gap_eV": 3.24, "gap_is_direct": false, "least_direct_gap_eV": 3.28, "density_g_per_cm3": 1.64, "volume_Å3_per_atom": 10.07, "magnetic_order": "none", "covalent_groups_of_non_metals_per_formula_unit": {"C6H4NO5S": 1, "H3O": 1, "H2O": 1}, "dimensions_of_bonding": 0, "is_polar": false, "nearest_neighbours_Å": {"H–O": 0.99, "C–H": 1.08, "O–N": 1.22, "C–C": 1.38, "O–S": 1.46}, "neighbours": {"C1, C3, C5 and C6": "1 H at 1.08 Å and 2 C at 1.38 to 1.40 Å (C–C–C 118 to 120°)", "C2": "2 C at 1.38 and 1.40 Å (121° apart) and 1 S at 1.77 Å", "C4": "2 C at 1.39 Å and 1 N at 1.46 Å", "H1, H2, H7 and H8": "1 C at 1.08 Å", "H3, H4, H5 and H6": "1 O at 0.99 to 1.00 Å, facing 1 O at 1.60 to 1.69 Å (O–H···O 167 to 179°)", "H9": "2 O at 1.13 and 1.28 Å (174° apart)", "O1, O2 and O3": "1 S at 1.46 to 1.47 Å", "O4": "3 H (2 at 0.99 and 1 at 1.28 Å)", "O5": "3 H (1 at 0.99, 1 at 1.00 and 1 at 1.13 Å)", "O6 and O7": "1 N at 1.22 to 1.23 Å", "N": "2 O at 1.22 and 1.23 Å (124° apart) and 1 C at 1.46 Å", "S": "3 O (2 at 1.46 and 1 at 1.47 Å) and 1 C at 1.77 Å"}, "lowest_mixture_of_other_formulas": [{"formula": "NH4HCO3", "space_group": "Pccn", "share_of_atoms": 0.417, "formation_energy_eV_per_atom": -0.965, "structure_is_from": "the Materials Project"}, {"formula": "H2O", "space_group": "R-3", "share_of_atoms": 0.25, "formation_energy_eV_per_atom": -1.067, "structure_is_from": "the Materials Project"}, {"formula": "C", "share_of_atoms": 0.167}, {"formula": "CO2", "space_group": "Pa-3", "share_of_atoms": 0.125, "formation_energy_eV_per_atom": -1.384, "structure_is_from": "the Materials Project"}, {"formula": "S", "share_of_atoms": 0.042}], "energy_above_that_mixture_meV_per_atom": 294}, "measured": ["Measured at 93 K: a = 7.872 Å, b = 7.986 Å, c = 9.414 Å, α = 90.46°, β = 95.28° and γ = 118.70° (George et al., Acta Crystallographica E, 2002; COD 2201232). The relaxed volume is 6.3% smaller. In the measured cell, the relaxed fractional coordinates put the farthest atom 0.42 Å from its measured place.", "Measured: volume 10.75 Å³/atom (93 K, diffraction)."], "notes_on_the_results": {"notes": ["DFT reaches this structure both by itself and after a learned potential has taken the relaxation's first steps. No distortion of lower symmetry was looked for, except any that an order of spins or orbitals brings, so the crystal may be unstable against one.", "The crystal's relaxation moved far from the starting structure.", "Its volume ends 6% smaller than in the measured structure from which it began. The calculation leaves out thermal and zero-point expansion.", "The strongest bonds, judged by their lengths, form separate C₆H₄O₅NS and H₅O₂ groups, and the shortest contact between those is H–O at 1.60 Å. Between atoms other than H it is O–O at 2.60 Å.", "No moments survive from a start with parallel spins.", "The band gap is indirect, from Γ to the zone-boundary point k = (0.5, 0, −0.5). The least direct gap lies at the zone-boundary point k = (0.5, 0, −0.5). Here k is in the reciprocal axes of the conventional cell."]}, "run_times": {"relaxation_and_ground_state": ["The learned potential PET-MAD, first guess at the structure, which DFT may not use (48 atoms): 38 s on 4 vCPUs (AMD EPYC).", "r²SCAN+rVV10 single point, 2 runs (48 atoms, 3×3×3 k-mesh, spin-polarised): 14 to 16 s each on 16 vCPUs (AMD EPYC).", "r²SCAN+rVV10 relaxation, 4 runs (48 atoms): from 18 s (18 k-points, 8 steps) to 38 s (3×3×3 k-mesh, 16 steps) on 16 vCPUs (AMD EPYC), summing to 94 s.", "r²SCAN+rVV10 single point with band energies, 2 runs (48 atoms, 3×3×3 k-mesh): 12 s (bands at 38 k-points) and 20 s (bands at 91 k-points) on 16 vCPUs (AMD EPYC).", "Together these used 44 vCPU-minutes."]}}